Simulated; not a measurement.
{"formula": "Zr4AsP3", "space_group": "R-3m", "property": "electric field gradients and quadrupole couplings", "method": {"name": "r²SCAN", "program": "dft", "known_error": "In our tests on 74 crystals, 83 quadrupole couplings of various elements lay typically 10% from the measured ones, and within 25% four times in five, though small ones can be far off."}, "notes": ["The gradients are for atoms at rest. Vzz is the tensor's principal value of largest size. A coupling is the size of eQVzz/h, for the isotope's tabulated quadrupole moment Q (Stone, IAEA, INDC(NDS)-0833, 2021). A site's number counts its element's sites in the structure's order."], "caution": "Some of these results are doubtful; see the notes after them.", "structure": {"cell": {"a": 3.763, "c": 37.122}, "sites": [["Zr", "6c", 0, 0, 0.1243], ["Zr", "6c", 0, 0, 0.3793], ["As", "3a", 0, 0, 0], ["P", "3b", 0, 0, 0.5], ["P", "6c", 0, 0, 0.2486]], "relaxed_in": "r²SCAN", "starting_structure": "a calculated one from the Alexandria database"}, "values": {"sites": {"Zr1": {"Vzz_1e21_V_per_m2": -0.14, "asymmetry": 0.0, "isotope": "91Zr", "quadrupole_coupling_size_MHz": 0.587, "highest_NQR_line_MHz": 0.176}, "Zr2": {"Vzz_1e21_V_per_m2": null}, "As": {"Vzz_1e21_V_per_m2": -0.35, "asymmetry": 0.0, "Vzz_axis": "along c", "isotope": "75As", "quadrupole_coupling_size_MHz": 2.63, "highest_NQR_line_MHz": 1.32}, "P1": {"Vzz_1e21_V_per_m2": -0.25, "asymmetry": 0.0}, "P2": {"Vzz_1e21_V_per_m2": 0.18, "asymmetry": 0.0}}}, "ground_state": {"method": "r²SCAN", "program": "dft", "energy_above_hull_meV_per_atom": 65, "magnetic_order": "none"}, "notes_on_the_results": {"notes": ["In 10²¹ V/m², Vzz comes out as −0.14 (asymmetry 0.00) at Zr2. That isn't given as a value, since it changes much with the k-points.", "At As, a coarser mesh of k-points changes the gradient by 8%.", "By Löwdin's projections, As's p orbital along the axis of Vzz holds 1.32 electrons, and the two across it 1.32 each on average. These counts move charge from anions to cations, so they compare only between sites with like neighbours, and to about 0.03 electron. In our tests an imbalance of under 0.2 electron followed the gradient poorly.", "At Zr1, P1 and P2, a coarser mesh of k-points may change the gradient by up to a quarter, or by 0.04 × 10²¹ V/m² where it is small."]}, "run_times": {"this_property": ["r²SCAN single point with electric field gradients, 2 runs (8 atoms): 7 s (1,568 k-points) and 12 s (3,125 k-points) on 16 vCPUs (AMD EPYC).", "r²SCAN single point (8 atoms, 675 k-points): 14 s on 4 vCPUs (AMD EPYC).", "Together these used 6.0 vCPU-minutes."]}}